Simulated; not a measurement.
{"formula": "MgPd14As", "space_group": "Amm2", "property": "plasma frequency and Fermi velocity", "method": {"name": "r²SCAN", "program": "The DFT code and BoltzTraP2 26.3.1", "known_error": "In our tests on 28 metals, its plasma frequencies missed the measured ones by 13% in the median and were mostly too high, most of all in the magnets Fe and FeSn, at 1.7 and 2.6 times the measured."}, "notes": ["BoltzTraP2 interpolated the bands from 7443 irreducible k-points. The sums over the Fermi surface are at 300 K, without spin–orbit coupling. The plasma frequency is Drude's, unscreened. All electrons are taken to have one mean free path λ, which isn't calculated. Correlations that make electrons heavier are left out."], "structure": {"cell": {"a": 9.021, "b": 5.723, "c": 9.317}, "sites": [["Mg", "2a", 0, 0, 0], ["Pd", "2b", 0.5, 0, 0.1149], ["Pd", "2b", 0.5, 0, 0.6203], ["Pd", "4c", 0.2521, 0, 0.8063], ["Pd", "4c", 0.2553, 0, 0.2974], ["Pd", "4d", 0, 0.2446, 0.2585], ["Pd", "4e", 0.5, 0.2481, 0.3697], ["Pd", "8f", 0.2375, 0.2425, 0.551], ["As", "2a", 0, 0, 0.5262]], "relaxed_in": "r²SCAN", "starting_structure": "a calculated one from the Alexandria database"}, "values": {"plasma_frequency_eV": 3.08, "rms_fermi_velocity_1e5_m_per_s": 2.22, "resistivity_times_mean_free_path_1e-16_ohm_m2": 13.3, "lowest_plasma_frequency_eV": 2.62, "highest_plasma_frequency_eV": 3.4, "resistivity_times_mean_free_path_along_best_axis_1e-16_ohm_m2": 11.7, "resistivity_times_mean_free_path_along_worst_axis_1e-16_ohm_m2": 16.2}, "ground_state": {"method": "r²SCAN", "program": "dft", "energy_above_hull_meV_per_atom": 64, "magnetic_order": "none"}, "notes_on_the_results": {"notes": ["The plasma frequency is 3.40 eV along b, 3.18 along c and 2.62 along a, with a root mean square of 3.08. On their own k-mesh, these sums have 1.11 states per eV and atom at the Fermi level.", "The resistivity times λ is 11.7 × 10⁻¹⁶ Ω m² along b, 12.8 along c and 16.2 along a, with a harmonic mean of 13.3."]}, "run_times": {"this_property": ["r²SCAN single point with band energies, 28 runs (16 atoms, 180 k-points): from 28 s (bands at 64 k-points) to 3.1 min (bands at 537 k-points) on 16 vCPUs, summing to 56 min.", "BoltzTraP2, band interpolation and Boltzmann transport, 5 runs (16 atoms): from 3 s (16 bands, 64 irreducible k-points) to 41 s (18 bands, 2,685 irreducible k-points) on 4 vCPUs, summing to 63 s.", "BoltzTraP2, band interpolation and Boltzmann transport (16 atoms, 18 bands, 7,443 irreducible k-points): 2.8 min on 32 vCPUs (AMD EPYC).", "Together these used 17 vCPU-hours."]}}